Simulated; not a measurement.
{"formula": "InSn2Sb", "space_group": "I-42d", "property": "Mössbauer parameters", "of": {"nucleus": "121Sb"}, "method": {"name": "r²SCAN+rVV10", "program": "dft", "known_error": "In our tests its isomer shifts missed 16 measured ones by 0.5 mm/s on average, and its quadrupole couplings missed 83 measured ones of various elements, three of them Sb's, by 10% in the median."}, "notes": ["The parameters are for atoms at rest. Velocities are for the γ ray of 37.13 keV. The coupling is eQVzz, for the ground level's tabulated quadrupole moment Q of −543 mb (Stone, IAEA, INDC(NDS)-0833, 2021).", "The isomer shift is against InSb, from the density at the nucleus by a straight line that is fitted to the measured shifts of 16 sites. In our tests that line put InSb itself at +0.47 mm/s, and not at zero. How well it ranks similar crystals hasn't been tested.", "Spin–orbit coupling is left out, which can move the gradients at and beside In, Sn and Sb. In our tests it moved some heavy elements' by next to nothing, and Bi's in Bi₂Se₃ by over half."], "caution": "The crystal's structure or ground state is in some doubt; see the notes after the results.", "values": {"sites": {"Sb": {"isomer_shift_mm_per_s": -0.2, "quadrupole_coupling_mm_per_s": -0.54, "Vzz_1e21_V_per_m2": 1.23, "asymmetry": 0, "Vzz_axis": "along c"}}}, "structure": {"cell": {"a": 6.555, "c": 13.112}, "sites": [["In", "4a", 0, 0, 0], ["Sn", "8d", 0.2428, 0.25, 0.125], ["Sb", "4b", 0, 0, 0.5]], "relaxed_in": "r²SCAN+rVV10", "starting_structure": "a calculated one from the Alexandria database"}, "ground_state": {"method": "r²SCAN+rVV10", "program": "dft", "energy_above_hull_meV_per_atom": 114, "magnetic_order": "none"}, "notes_on_the_results": {"notes": ["By Löwdin's projections, Sb's valence shell holds 1.57 s and 3.33 p electrons, of which the p orbital along the axis of Vzz holds 1.10 electrons, and the two across it 1.11 each on average. These counts move charge from anions to cations, so they compare only between sites with like neighbours, and to about 0.03 electron. In our tests an imbalance of under 0.2 electron followed the gradient poorly. In a few test crystals an s electron was worth about −19 mm/s of shift, and a p electron +1.", "The remaining notes are on the crystal's structure and ground state.", "The ground state's bands, in r²SCAN+rVV10, touch or overlap only slightly, and that functional can close a real gap."]}, "run_times": {"this_property": ["r²SCAN+rVV10 single point with electric field gradients, 2 runs (8 atoms): 16 s (800 k-points) and 22 s (1,600 k-points) on 16 vCPUs (AMD EPYC).", "r²SCAN+rVV10 single point (8 atoms, 392 k-points): 38 s on 4 vCPUs (AMD EPYC).", "Together these used 13 vCPU-minutes."]}}